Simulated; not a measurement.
{"formula": "MoPd6Au", "space_group": "P4/mmm", "property": "electric field gradients and quadrupole couplings", "method": {"name": "r²SCAN", "program": "our DFT code", "known_error": "These runs use our DFT code's usual PAW data, as the ground state did."}, "notes": ["The gradients are for atoms at rest. Vzz is the tensor's principal value of largest size. A coupling is the size of eQVzz/h, for the isotope's tabulated quadrupole moment Q (Stone, IAEA, INDC(NDS)-0833, 2021). A site's number counts its element's sites in the structure's order.", "Spin–orbit coupling is left out, which can move the gradients at and beside Au. In our tests it moved some heavy elements' by next to nothing, and Bi's in Bi₂Se₃ by over half.", "The gradients are those of the magnetic state, whose order, uneven filling of the orbitals or slight distortion can give a site a gradient or an asymmetry that the structure's symmetry forbids. Where it makes a site's atoms differ, the largest is given. An NQR line leaves out the hyperfine field of that order, which would split it."], "caution": "Some of these results are doubtful; see the notes after them.", "structure": {"cell": {"a": 3.926, "c": 7.889}, "sites": [["Mo", "1a", 0, 0, 0], ["Pd", "1c", 0.5, 0.5, 0], ["Pd", "1d", 0.5, 0.5, 0.5], ["Pd", "4i", 0, 0.5, 0.2372], ["Au", "1b", 0, 0, 0.5]], "relaxed_in": "r²SCAN", "starting_structure": "a calculated one from the Alexandria database"}, "values": {"sites": {"Mo": {"Vzz_1e21_V_per_m2": 1.94, "asymmetry": 0.0, "isotope": "95Mo", "quadrupole_coupling_size_MHz": 1.03, "highest_NQR_line_MHz": 0.31}, "Pd1": {"Vzz_1e21_V_per_m2": -8.87, "asymmetry": 0.0, "isotope": "105Pd", "quadrupole_coupling_size_MHz": 142, "highest_NQR_line_MHz": 42.5}, "Pd2": {"Vzz_1e21_V_per_m2": 0.8, "asymmetry": 0.0, "isotope": "105Pd", "quadrupole_coupling_size_MHz": 12.7, "highest_NQR_line_MHz": 3.81}, "Pd3": {"Vzz_1e21_V_per_m2": -6.17, "asymmetry": 0.51, "isotope": "105Pd", "quadrupole_coupling_size_MHz": 98.5, "highest_NQR_line_MHz": 28.2}, "Au": {"Vzz_1e21_V_per_m2": 5.4, "asymmetry": 0.0, "Vzz_axis": "along c", "isotope": "197Au", "quadrupole_coupling_size_MHz": 71.4, "highest_NQR_line_MHz": 35.7}}}, "ground_state": {"method": "r²SCAN", "program": "our DFT code", "energy_above_hull_meV_per_atom": 0, "magnetic_order": "antiferromagnetic", "kind_of_order_is_decided_in_this_method": false}, "notes_on_the_results": {"notes": ["By Löwdin's projections in our DFT code, Au's d orbitals hold 9.73 electrons, and dxy + dx²−y² − (dxz + dyz)/2 − dz² is 0.00, with z along the axis of Vzz. These counts move charge from anions to cations, so they compare only between sites with like neighbours, and to about 0.03 electron. A positive imbalance makes Vzz more positive, but uneven p orbitals, which aren't counted, often outweigh it.", "The gradient at Pd1, Pd2 and Pd3 is what is left of large parts that cancel. In our repeats of gradients over 0.3 × 10²¹ V/m² that passed our other checks, our DFT code's and VASP's sizes differed by over a quarter at 3 of 36 sites of Pd.", "The gradient at Au is less sure than the known error says. Those of linear gold(I) were 11 to 38% too small, and those of square-planar gold(III) up to 1.9 mm/s off, most of all where the measured one is near zero.", "At Mo, Pd1, Pd2 and Pd3, a coarser mesh of k-points may change the gradient by up to a quarter, or by 0.04 × 10²¹ V/m² where it is small.", "The remaining notes are on the crystal's structure and ground state.", "The magnetic order is undecided, since the lowest states are too close to rank with confidence. DFT often gives a metal weak moments that the real one lacks, so this one's may not be real."]}, "run_times": {"this_property": ["Our DFT code, r²SCAN single point with electric field gradients (16 atoms, 800 k-points, spin-polarised): 2.4 min on 16 vCPUs (Intel Xeon).", "Our DFT code, r²SCAN single point with electric field gradients on a coarser k-mesh as a check, 2 runs (16 atoms, 392 k-points, spin-polarised): 4.0 to 6.4 min each on 4 vCPUs (Intel Xeon).", "Our DFT code, r²SCAN search for the lowest filling of the orbitals with electric field gradients on a coarser k-mesh as a check (16 atoms, 392 k-points, spin-polarised): 18 min on 4 vCPUs (Intel Xeon).", "Our DFT code, r²SCAN single point (16 atoms, 400 k-points, spin-polarised): 58 s on 16 vCPUs (AMD EPYC).", "Together these used 2.8 vCPU-hours."]}}